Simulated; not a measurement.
{"formula": "LuCd", "space_group": "Pm-3m", "property": "orbital make-up of the electronic states", "method": {"name": "r²SCAN, with Löwdin's projections of the states", "program": "our DFT code", "known_error": "In our tests on 61 crystals, our DFT code and VASP agreed within 0.05 eV on a centre and 1 point on a share nine times in ten, but another choice of orbitals often changes a share by 10 to 60% of itself, and typically moves a centre by 0.1 eV, or by 0.3 for an early metal's d and 0.7 for a metal's p."}, "notes": ["Our DFT code projects the states on free atoms' orbitals, made orthogonal by Löwdin's method, and our own script averages over energy, so counts and shares are approximate.", "A shell's centre is the mean energy of the middle 80% of its filled states, over all its element's atoms, and its marks are the means around their 10% and 90% points. Its count includes its share of the bonds, so a formally empty shell has one too.", "In our tests against measurement (in arXiv:1505.05245 and arXiv:2007.11150), r²SCAN put the d states of Zn and Cd 1.6 to 3.2 eV too high.", "Energies are from the Fermi level, and states are counted down to −12 eV, or −17 for Lu 5d and Cd 4d. A shell may have gaps between its marks, so its centre is a mean and needn't be a level. Weight in a distant band can pull a mark far out, and the centre too.", "Densities of states are of both spins, and are converged to about 5%, except beside narrow peaks and in dips. Those at the Fermi level are averaged over about 0.1 eV, so beside a steep edge they take in its tail.", "The rest of the states lies in shells that aren't named, such as most elements' outer s, or in no orbital, as between the atoms. Most metals' empty p shells aren't projected on, so their neighbours' counts and shares take in part of that weight.", "The d shell of Lu is wide enough to take in part of the neighbours' states, so its weight in the filled states and at the Fermi level can be too high.", "r²SCAN puts Lu's filled 4f levels too high, so their centre is too shallow.", "These states are calculated without spin–orbit coupling, which would split Lu 4f."], "structure": {"cell": {"a": 3.643}, "sites": [["Lu", "1a", 0, 0, 0], ["Cd", "1b", 0.5, 0.5, 0.5]], "relaxed_in": "r²SCAN", "starting_structure": "a calculated one from the Materials Project"}, "values": {"filled_shells": {"Lu 5d": {"electrons_per_atom": 2.5, "centre_eV": -1.94, "lower_mark_eV": -5.4, "upper_mark_eV": -0.3}, "Lu 4f": {"electrons_per_atom": 14.0, "centre_eV": -5.59, "lower_mark_eV": -5.6, "upper_mark_eV": -5.6}, "Cd 4d": {"electrons_per_atom": 9.9, "centre_eV": -9.08, "lower_mark_eV": -9.2, "upper_mark_eV": -8.9}}, "states_at_the_fermi_level_per_eV_per_atom": 0.6, "mean_states_per_eV_per_atom_in_ranges_from_the_fermi_level": {"−1.5 to 0 eV": 0.57, "−0.3 to 0 eV": 0.58, "0 to 0.3 eV": 0.69, "0 to 1.5 eV": 0.71}, "shares_at_the_fermi_level_percent": {"Lu 5d": 79, "Cd 4d": 2, "the rest": 20}, "states_at_the_fermi_level_per_eV_per_atom_of_its_element": {"Lu 5d": 0.95, "Lu 4f": 0.001, "Cd 4d": 0.019}}, "ground_state": {"method": "r²SCAN", "program": "our DFT code", "energy_above_hull_meV_per_atom": 0, "magnetic_order": "none"}, "notes_on_the_results": {"notes": ["Within 1.5 eV of the Fermi level the density of states, per eV and atom and averaged over about 0.1 eV, is highest (1.34) at the upper end of that range. Within 1.5 eV of the Fermi level it is lowest (0.21) at +0.85 eV."]}, "run_times": {"this_property": ["Our DFT code, r²SCAN single point with density of states (2 atoms, 10×10×10 k-mesh, 18×18×18 k-mesh for the density of states): 7 s on 4 vCPUs (AMD EPYC)."]}}